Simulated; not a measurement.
{"formula": "Ni4RhPt7", "space_group": "P-1", "property": "magnetic ground state among collinear orders", "method": {"name": "r²SCAN", "program": "dft", "known_error": "On metals of V to Ni other than oxides and halides in our tests, it told rightly whether a magnet has a net moment or is an antiferromagnet in 82 of 96, made strong magnets' net moments 14% too large on average, and gave moments to 13 of 22 that have no magnetic order. Its competing phases and elements may have used any of our builds. Put on one zero, their energies agreed within 0.13 meV per atom in nine of ten, but about one magnetic run in fifty ended in another state."}, "notes": ["The moments are spins alone, and a site's is that within a sphere whose radius is about 0.4 of its atom's shortest bond.", "A label such as Ni1 counts that element's sites, in the structure's order.", "The values with spin–orbit coupling rest on a further run, with no atom moved and the spins started along c. All the others leave it out.", "Moments that are too large can reverse the polarisation's sign, as they do in iron.", "In our tests r²SCAN made most magnetic metals' net moments too large, a few by over half. A weak moment can be several times too large, and even a large one may not be real."], "caution": "Some of these results are doubtful; see the notes after them.", "values": {"magnetic_order": "ferromagnetic", "kind_of_order_is_decided_in_this_method": true, "net_moment_μB_per_formula_unit": 7.16, "magnetisation_T": 0.5, "site_moments_μB": {"Ni1": 1.07, "Ni2": 1.05, "Rh": 0.68, "Pt1": 0.28, "Pt2": 0.44, "Pt3": 0.44, "Pt4": 0.29}, "spin_polarisation_at_fermi_level_percent": -53, "with_spin_orbit": {"sizes_of_spin_moments_μB": {"Ni": 1.02, "Rh": 0.66, "Pt": {"from": 0.28, "to": 0.4}}, "net_spin_moment_μB_per_formula_unit": 6.79}, "without_it_on_the_same_k_points": {"sizes_of_spin_moments_μB": {"Ni": 1.06, "Rh": 0.71, "Pt": {"from": 0.3, "to": 0.43}}, "net_spin_moment_μB_per_formula_unit": 7.16}, "list_of_orders": [{"order": "parallel spins", "energy_meV_per_magnetic_atom": 0}, {"order": "spins opposed in all of the Ni2–Ni2 pairs at 2.67 Å, all of the Ni1–Ni1 pairs at 2.67 Å and none of the Ni1–Ni2 pairs at 2.73 Å (0.4 μB on Rh and 0.1 μB on Pt)", "energy_meV_per_magnetic_atom": 51}, {"order": "spins opposed in none of the Ni2–Ni2 pairs at 2.67 Å, all of the Ni1–Ni1 pairs at 2.67 Å and none of the Ni1–Ni2 pairs at 2.73 Å (0.4 μB on Rh and 0.2 μB on only half of the Pt)", "energy_meV_per_magnetic_atom": 53}]}, "structure": {"cell": {"a": 4.714, "b": 5.376, "c": 7.084, "alpha": 78.81, "beta": 71.28, "gamma": 89.77}, "sites": [["Ni", "2i", 0.1663, 0.4161, 0.3361], ["Ni", "2i", 0.3361, 0.8355, 0.6654], ["Rh", "1a", 0, 0, 0], ["Pt", "1c", 0, 0.5, 0], ["Pt", "2i", 0.168, 0.9137, 0.3432], ["Pt", "2i", 0.3262, 0.3349, 0.657], ["Pt", "2i", 0.4967, 0.7488, 0.9986]], "relaxed_in": "r²SCAN", "starting_structure": "a calculated one from the Alexandria database"}, "ground_state": {"method": "r²SCAN", "program": "dft", "energy_above_hull_meV_per_atom": 37}, "notes_on_the_results": {"notes": ["By their coarse meshes of k-points, the list's energies can be several meV off.", "The polarisation is averaged over about 0.1 eV, and is negative since it favours the minority spin.", "This is the lowest state found from 45 collinear starts. The list's distances and energies, per Ni or Rh atom, are from rougher runs with fewer k-points, on the structure relaxed from parallel spins. With the two compared states relaxed and with the full k-points, the best other state lies 50 meV per Ni or Rh atom higher. The list leaves out further states, from +59 up."]}}